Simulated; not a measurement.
{"formula": "Ba2SeF2", "space_group": "I4/mmm", "property": "spin–orbit splittings at the band edges", "method": {"name": "r²SCAN with spin–orbit coupling", "program": "dft", "known_error": "In our tests on 11 semiconductors with no atom heavier than tellurium, r²SCAN's split-off energies were typically 5% under the measured ones (in Carrier and Wei, arXiv:cond-mat/0403409), while its gaps are usually too narrow, and its spin splittings have had only one test against measurement (Sakano et al., arXiv:1205.3005)."}, "notes": ["The bands, and so the gap, were made self-consistent with spin–orbit coupling, with no atom moved.", "The crystal has an inversion, which with time reversal keeps every level twofold, so no band's spins are split.", "Coordinates of k are in the reciprocal axes of the conventional cell.", "The remaining notes are on the crystal's structure and ground state.", "The gap in r²SCAN+rVV10 is typically 20 to 30% too narrow, by our tests."], "values": {"r²SCAN_gap_without_the_coupling_eV": 3.24, "r²SCAN_gap_with_the_coupling_eV": 3.11, "valence_top_at": "Γ", "conduction_bottom_at": "zone-boundary point k = (0, 0, 1)", "valence_spin_splitting_meV": 0, "valence_spin_splitting_coefficient_α_eV_Å": 0, "conduction_spin_splitting_meV": 0, "conduction_spin_splitting_coefficient_α_eV_Å": 0}, "structure": {"cell": {"a": 4.185, "c": 13.693}, "sites": [["Ba", "4e", 0, 0, 0.3646], ["Se", "2a", 0, 0, 0], ["F", "4d", 0, 0.5, 0.25]], "relaxed_in": "r²SCAN+rVV10", "starting_structure": "a calculated one from the Alexandria database"}, "ground_state": {"method": "r²SCAN+rVV10", "program": "dft", "energy_above_hull_meV_per_atom": 15, "magnetic_order": "none"}, "notes_on_the_results": {"notes": ["Without the coupling, neither edge is a threefold level that lies clear of the other bands, so no split-off energy is given."]}, "run_times": {"this_property": ["r²SCAN single point, 2 runs (5 atoms): 5 s (72 k-points) and 8 s (400 k-points) on 4 vCPUs (AMD EPYC).", "r²SCAN single point with band energies, 6 runs (5 atoms, 72 k-points): from 5 s (bands at 6 k-points) to 8 s (bands at 54 k-points) on 4 vCPUs (AMD EPYC), summing to 36 s.", "r²SCAN+SOC single point with band energies (5 atoms, 72 k-points, with a search for the band edges over many further k-points): 8 s on 16 vCPUs (AMD EPYC).", "Together these used 5.4 vCPU-minutes."]}}